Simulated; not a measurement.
{"formula": "LaCo3Ga2", "space_group": "P6/mmm", "property": "plasma frequency and Fermi velocity", "method": {"name": "r²SCAN", "program": "The DFT code and BoltzTraP2 26.3.1", "known_error": "In our tests on 28 metals, its plasma frequencies missed the measured ones by 13% in the median and were mostly too high, most of all in the magnets Fe and FeSn, at 1.7 and 2.6 times the measured."}, "notes": ["BoltzTraP2 interpolated the bands from 231 irreducible k-points. The sums over the Fermi surface are at 300 K, without spin–orbit coupling. The plasma frequency is Drude's, unscreened. All electrons are taken to have one mean free path λ, which isn't calculated. Correlations that make electrons heavier are left out.", "These are the figures of the magnetic order that is given, and can change much with that order.", "The remaining notes are on the crystal's structure and ground state.", "A crystal with this formula and space group has been made, but this one began from another, predicted structure, and needn't have the same arrangement of atoms.", "r²SCAN puts the magnetic metals Cr, Fe and Co too low in energy beside many of their compounds, so one that has been made can seem unstable, most of all where that element is among its competing phases.", "r²SCAN can give a metal moments that are too large, or that the real one lacks, and can choose the wrong order."], "values": {"plasma_frequency_eV": 2.74, "rms_fermi_velocity_1e5_m_per_s": 2.96, "resistivity_times_mean_free_path_1e-16_ohm_m2": 20.8, "lowest_plasma_frequency_eV": 2.32, "highest_plasma_frequency_eV": 3.43, "resistivity_times_mean_free_path_along_best_axis_1e-16_ohm_m2": 13.7, "resistivity_times_mean_free_path_along_worst_axis_1e-16_ohm_m2": 28.1}, "structure": {"cell": {"a": 5.379, "c": 3.786}, "sites": [["La", "1a", 0, 0, 0], ["Co", "3g", 0.5, 0, 0.5], ["Ga", "2c", "1/3", "2/3", 0]], "relaxed_in": "r²SCAN", "starting_structure": "a calculated one from the Alexandria database"}, "ground_state": {"method": "r²SCAN", "program": "dft", "energy_above_hull_meV_per_atom": 176, "magnetic_order": "antiferromagnetic"}, "notes_on_the_results": {"notes": ["The plasma frequency is 2.32 eV in the ab plane and 3.43 along c, with a root mean square of 2.74. On their own k-mesh, these sums have 0.52 states per eV and atom at the Fermi level.", "The resistivity times λ is 28.1 × 10⁻¹⁶ Ω m² in the ab plane and 13.7 along c, with a harmonic mean of 20.8.", "The remaining notes are on the crystal's structure and ground state.", "Another structure of this formula, one built by analogy with a form of CeCo₃Ga₂, in space group P-62m, lies 29 meV per atom below the crystal."]}, "run_times": {"this_property": ["r²SCAN single point with band energies, 5 runs (12 atoms, 567 k-points, spin-polarised): from 16 s (bands at 48 k-points) to 62 s (bands at 320 k-points) on 16 vCPUs, summing to 3.1 min.", "BoltzTraP2, band interpolation and Boltzmann transport, 3 runs (12 atoms, 14 bands): from 4 s (231 irreducible k-points) to 6 s (48 irreducible k-points) on 4 vCPUs (AMD EPYC), summing to 15 s.", "Together these used 51 vCPU-minutes."]}}